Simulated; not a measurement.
{"property": "capture of carriers at a defect's level", "host": "diamond", "formula": "C", "space_group": "Fd-3m", "defect": "Al on a site of C next to an interstitial C", "symbol": "Al_C–C_i", "level": "(+1/0)", "method": "Every value is calculated by DFT, and not measured, in our plane-wave PAW DFT code. Each is under its method's name: the screened hybrid HSE06; DD-r²SCAN, which is r²SCAN with a share of 1/ε∞ = 0.173 of unscreened exact exchange; the middle-range hybrid HISS; or plain r²SCAN, whose gap is too narrow. The cell has 216 sites, on r²SCAN's lattice, with a shifted 2×2×2 k-mesh and smooth cutoffs centred on 390 eV (HSE06, DD-r²SCAN, HISS and r²SCAN). Each charge's start came from a search of many sites, shapes and spins in r²SCAN and HSE06, on an earlier build. HSE06 relaxed those starts. To find two states that a downhill path joins, one charge's structure is then given the other charge and relaxed. Each method relaxed both states at those spins, and followed each along the line through the minima, with closed shells kept unpolarised. Lower electronic states were searched for at both minima's structures, and not at the other points. The points take a looser SCF tolerance than the default, which moved a test's energy by under 0.2 meV. Where the carrier leaves its orbital on the defect, the difference of the two curves is extended as a straight line. Levels have Kumagai and Oba's correction (Phys. Rev. B 89, 195205), and count from that method's own band edges. Cross-sections follow Alkauskas, Yan and Van de Walle (Phys. Rev. B 90, 075202), on each method's anharmonic curves. All take HSE06's electron–phonon coupling with the bands within 26 meV of the edge, uncorrected for the cell's charge, and a point charge's Sommerfeld factor at HSE06's harmonic mean mass. That analysis is by our own code. There is no spin–orbit coupling, dispersion term, vibrational entropy or narrowing of the gap by vibrations.", "lab_check": {"result": "This kind missed most of the marks that were set before it was compared with measurements. Only its levels passed. The figures are HSE06's, mostly for Si, Ge and GaN, and no gate oxide or silicon nitride was checked.", "levels": "Passed in HSE06 and DD-r²SCAN, and missed in the other two. 55 of 57 were found, and missed by 0.13 eV on average (10% of the gap), and by up to 0.67. DD-r²SCAN's missed by 0.13, HISS's by 0.18 and r²SCAN's by 0.28. Differences within a host missed by 0.14 eV, which is 90% of their mean size, though those over 0.2 eV had the right sign in 93% of pairs. The only three in oxides (Ga₂O₃ and ZnO) were all about 0.4 eV too shallow (34 to 71% of their depth). HSE06's gaps of GaN and AlN are 8% too narrow, and the other hybrids' 5 to 16% too wide. Oxides' gaps may be further off.", "relaxation_energies": "Missed. 20 were too large by 0.17 eV on average (53% of the measured mean), as an offset and not a factor, and the other hybrids' were larger still. In GaN about 0.07 eV of that comes from how the measured ones are defined. Changes within a host were good to 28%, and those over 0.1 eV had the right sign in 96% of pairs. Ten phonon energies were 37% too low, largely as they leave out the ions beyond the cell.", "light": "Missed. All 16 energies were too low, by 0.45 eV on average (17%; DD-r²SCAN's missed by 12% and HISS's by 11%) and by up to 1.3 in ZnO, though changes over 0.2 eV within a host all had the right sign. Ten widths in GaN were within 11% on average, but their order was unreliable.", "cross_sections": "Missed badly. 30 of 44 got a value. The 16 that release under three times their relaxation energy were off by a median factor of 10, and by up to 10⁵. The other 14 were off by a median factor of about 6,000, and by up to 10¹⁰ or more, nearly all too low, as were all 7 at attractive centres.", "barriers": "Missed. The cross-sections' own had a value for only 11, which missed by 0.02 eV on average, or as much as their size. Of the 16 classical barriers on the curves, 8 were under 0.1 eV, and the rest were 0.12 to 2.3 eV. So a high barrier or a small cross-section here doesn't show that the real capture is slow."}, "known_error": "A random sample, of 69 levels of 25 defects, was repeated in HSE06 in a cell about twice as large, at one k-point. In gaps over 2 eV the levels moved by 0.3% of the gap on average, the relaxation energies by 1.5% of their mean and the barriers by 5% of theirs. In narrower gaps those were 1.3%, 7% and 27%, the last mostly in a few cases. Cross-sections typically moved under twofold, but at worst by over 10⁵ (in Ge). By the later, fuller set of those repeats, about one in nine distances between the minima, and one in seven Huang–Rhys factors, moved by 10% or more. Searching 26 crossings in all coordinates changed their barriers by about 20% of their mean, and lowered 5 by over 0.1 eV. In a small cell, VASP's HSE06 repeated 172 sums of the two relaxation energies to 0.3% of their mean in the wider gaps, and to 0.5% in the narrower. In one more it ended in another electronic state, and was 55% higher. A barrier that rests on an extended curve is rough. Searching 61 defects again, with three times the random moves, found a lower state at 7 of their 183 stable charges (4%).", "definitions": "Q is the mass-weighted distance along the straight line from the higher charge's minimum (x = 0) to the lower's (x = 1). A charge's relaxation energy is its energy at the other's structure above its own minimum. Its phonon energy is from the cell's curvature along Q about that minimum, and its Huang–Rhys factor counts the phonons in its relaxation. A barrier on the curves is the least classical energy at which the two states meet, with the carrier at its band's edge. Tunnelling or a crossing off the line can make a real activation energy far lower, and a repulsive centre's field adds to it. Marcus's is (released − λ)²/4λ, for the mean relaxation energy λ, where the two are within twofold. A capture is inverted if it releases more than the final charge's relaxation energy. Light's energies are vertical ones, between the level and that band's edge. They're given where they lie in the gap and both charges keep the carrier on the defect, and don't show that it glows. A width is at half height, for a Gaussian. It takes one vibration along the line for all those in the cell, and so is narrower than they would give wherever soft and stiff ones both take part. A cross-section is for direct capture by many phonons alone, into one final structure, and is the coefficient over √(3kT/m), with the density-of-states mass. It leaves out capture through excited or hydrogen-like states, other vibrations, Auger capture and light, so a real one can be far larger. The carrier is taken to be in its band, though many oxides trap holes by themselves. A host's atom between the sites, with an empty site beside it, has sometimes just swung aside by about 1 Å, with its bonds whole. A small v is a vacancy.", "notes_with_values_in_HSE06_unless_they_name_another_method": ["Some of these results are doubtful; see the notes after them."], "band_gap_eV": {"HSE06": 5.29, "DD-r²SCAN": 5.59, "HISS": 6.02, "r²SCAN": 4.36}, "level_above_valence_band_eV": {"HSE06": 0.86, "DD-r²SCAN": 0.86, "HISS": 1.04, "r²SCAN": 0.38}, "distance_between_the_minima_u½Å": {"HSE06": 0.62, "DD-r²SCAN": 0.62, "HISS": 0.65, "r²SCAN": 0.56}, "longest_move_of_an_atom_Å": {"HSE06": 0.07, "DD-r²SCAN": 0.07, "HISS": 0.07, "r²SCAN": 0.06}, "states": [{"charge": 1, "net_spin_μB": 0, "structure_in_HSE06": "One Al lies on a 4-fold site of C, with 5 C at 1.78 to 2.25 Å. One C lies 0.83 Å from a 4-fold site of C, with 4 C at 1.31 to 1.52 Å. Those two atoms are 3.08 Å apart. Of the host's other atoms, these have drawn apart: C–C from 1.54 to 2.06 Å and C–C from 1.54 to 2.23 Å.", "relaxation_energy_eV": {"HSE06": 0.16, "DD-r²SCAN": 0.17, "HISS": 0.18, "r²SCAN": 0.15}, "phonon_energy_meV": {"HSE06": 58, "DD-r²SCAN": 59, "HISS": 58, "r²SCAN": 61}, "Huang_Rhys_factor": {"HSE06": 2.8, "DD-r²SCAN": 2.9, "HISS": 3.1, "r²SCAN": 2.4}}, {"charge": 0, "net_spin_μB": 1, "structure_in_HSE06": "One Al lies on a 4-fold site of C, with 5 C at 1.79 to 2.24 Å. One C lies 0.80 Å from a 4-fold site of C, with 4 C at 1.33 to 1.48 Å. Those two atoms are 3.10 Å apart. Of the host's other atoms, these have drawn apart: C–C from 1.54 to 2.16 Å and C–C from 1.54 to 2.20 Å.", "relaxation_energy_eV": {"HSE06": 0.22, "DD-r²SCAN": 0.23, "HISS": 0.26, "r²SCAN": 0.19}, "phonon_energy_meV": {"HSE06": 72, "DD-r²SCAN": 74, "HISS": 74, "r²SCAN": 73}, "Huang_Rhys_factor": {"HSE06": 3.1, "DD-r²SCAN": 3.2, "HISS": 3.5, "r²SCAN": 2.6}}], "electron_capture": {"reaction": "Al_C–C_i(+1) + e⁻ → Al_C–C_i(0)", "centre": "attractive", "energy_released_eV": {"HSE06": 4.44, "DD-r²SCAN": 4.73, "HISS": 4.98, "r²SCAN": 3.98}, "barrier_rests_on_an_extended_curve_in": "HSE06, DD-r²SCAN, HISS and r²SCAN", "barrier_on_the_curves_eV": {"HSE06": "over 2.5", "DD-r²SCAN": "over 2.5", "HISS": "over 2.5", "r²SCAN": "over 2.5"}, "Marcus's_barrier_eV": {"HSE06": "over 2.5", "DD-r²SCAN": "over 2.5", "HISS": "over 2.5", "r²SCAN": "over 2.5"}, "emitted_light_eV": {"HSE06": 4.22, "DD-r²SCAN": 4.49, "HISS": 4.73, "r²SCAN": 3.79}, "its_width_at_0_K_eV": {"HSE06": 0.31, "DD-r²SCAN": 0.32, "HISS": 0.34, "r²SCAN": 0.29}, "absorbed_light_that_frees_the_carrier_eV": {"HSE06": 4.6, "DD-r²SCAN": 4.9, "HISS": 5.16, "r²SCAN": 4.13}, "doubts_on_the_cross_section": "In HSE06 the capture releases over three times its relaxation energy, where one vibration gives far too little, and other routes usually take over. An attractive centre often captures much faster through its hydrogen-like states.", "direct_multiphonon_cross_section_at_300_K_cm²": {"HSE06": "under 1e-24", "DD-r²SCAN": "under 1e-24", "HISS": "under 1e-24", "r²SCAN": "under 1e-24"}, "in_HSE06": {"coupling_eV_per_u½Å": 0.12, "coupling_taken_at": "Al_C–C_i(0)", "Sommerfeld_factor_at_300_K": 17.0}}, "hole_capture": {"reaction": "Al_C–C_i(0) + h⁺ → Al_C–C_i(+1)", "centre": "neutral", "energy_released_eV": {"HSE06": 0.86, "DD-r²SCAN": 0.86, "HISS": 1.04, "r²SCAN": 0.38}, "barrier_on_the_curves_eV": {"HSE06": "over 2.5", "DD-r²SCAN": "over 2.5", "HISS": "over 2.5"}, "Marcus's_barrier_eV": {"HSE06": 0.56, "DD-r²SCAN": 0.53, "HISS": 0.77, "r²SCAN": 0.06}, "emitted_light_eV": {"HSE06": 0.69, "DD-r²SCAN": 0.69, "HISS": 0.86, "r²SCAN": 0.23}, "its_width_at_0_K_eV": {"HSE06": 0.22, "DD-r²SCAN": 0.23, "HISS": 0.23}, "absorbed_light_that_frees_the_carrier_eV": {"HSE06": 1.08, "DD-r²SCAN": 1.09, "HISS": 1.29, "r²SCAN": 0.57}, "doubts_on_the_cross_section": "In HSE06 the capture releases over three times its relaxation energy, where one vibration gives far too little, and other routes usually take over.", "direct_multiphonon_cross_section_at_300_K_cm²": {"HSE06": 1.1e-20, "DD-r²SCAN": 2.2e-20, "HISS": 2.3e-23, "r²SCAN": 8.3e-16}, "its_range_among_the_hybrids_in_decades": 3.0, "in_HSE06": {"coupling_eV_per_u½Å": 0.056, "coupling_taken_at": "Al_C–C_i(+1)", "Sommerfeld_factor_at_300_K": 1.0, "coefficient_at_300_K_cm³_per_s": 1.7e-13, "cross_section_cm²": {"150 K": 1.1e-20, "450 K": 1.8e-20}, "its_activation_energy_near_300_K_eV": 0.02}}, "agreement_between_methods": {"the_level_lies": {"in the gap's lower half": "HSE06, DD-r²SCAN, HISS and r²SCAN"}, "the_lower_barrier_on_the_curves_is": {"neither, within 0.05 eV or both too high": "HSE06, DD-r²SCAN and HISS", "the hole's": "r²SCAN"}, "the_electron's_capture_is": {"inverted": "HSE06, DD-r²SCAN, HISS and r²SCAN"}, "the_hole's_capture_is": {"inverted": "HSE06, DD-r²SCAN, HISS and r²SCAN"}, "range_of_λ_among_the_hybrids_as_percent_of_its_mean": 11}, "atoms_in_HSE06": {"orbital_that_takes_the_carrier": "By Löwdin's projections at x = 0.5 and one k-point, which can make like atoms differ, it has 60% on C2 (mostly p), and 4% on the half of the atoms that is furthest from the defect.", "bonds_and_near_distances_that_change_most_Å_from_+1_to_0": ["C1–C5 1.520 → 1.481", "C12–C10 1.544 → 1.505", "C4–C3 1.599 → 1.568", "C13–C11 1.544 → 1.516", "C1–C4 1.429 → 1.453", "C5–C9 1.525 → 1.507"], "columns": "atom | place at x = 0, in Å from the defect's middle | move to x = 1, in Å | moments at x = 0 and 1, in μB", "nearest_atoms": ["C1 | 1.15 0.46 0.92 | 0.06 0.03 0.01 | 0.00 0.06", "Al1 | -1.15 -0.46 -0.92 | 0.02 0.02 0.02 | 0.00 0.00", "C2 | 1.38 0.50 2.21 | -0.03 -0.04 0.04 | 0.00 0.48", "C3 | 0.50 -0.75 0.58 | 0.02 0.03 0.00 | 0.00 0.03", "C4 | -0.05 0.69 0.17 | 0.03 0.00 0.01 | 0.00 0.01", "C5 | 2.35 1.32 0.60 | 0.01 0.01 -0.04 | 0.00 0.04", "C6 | -0.19 -1.50 -2.00 | 0.00 0.00 0.00 | 0.00 0.00", "C7 | -2.23 -1.48 0.06 | 0.01 0.01 0.00 | 0.00 0.00", "C8 | -2.21 0.55 -1.96 | 0.00 0.00 0.00 | 0.00 0.00", "C9 | 1.49 2.30 -0.18 | 0.01 0.01 -0.02 | 0.00 0.01", "C10 | 0.50 1.42 2.79 | -0.03 -0.03 0.03 | 0.00 0.05", "C11 | 2.34 -0.46 2.70 | -0.01 -0.02 0.03 | 0.00 0.04", "C12 | -0.38 0.41 3.55 | -0.02 0.02 0.02 | 0.00 0.04", "C13 | 1.42 -1.39 3.52 | 0.01 -0.01 0.01 | 0.00 0.03"]}, "curves_in_HSE06": {"columns": "x | Q in u½Å | the cell's energy in eV above its own minimum, of Al_C–C_i(+1) | of Al_C–C_i(0). Brackets mark a point that the curve leaves out, as one charge's electrons are changing their state there or before it, and a dash one that wasn't obtained.", "points": ["-4.23 | -2.62 | 2.626 | –", "-3.12 | -1.93 | 1.407 | (2.371)", "-2.01 | -1.25 | 0.591 | (1.583)", "-0.94 | -0.58 | 0.132 | 0.769", "0.00 | 0.00 | 0.000 | 0.224", "0.25 | 0.15 | 0.010 | 0.129", "0.50 | 0.31 | 0.040 | 0.058", "0.75 | 0.46 | 0.091 | 0.015", "1.00 | 0.62 | 0.165 | 0.000", "1.77 | 1.10 | 0.543 | 0.149", "2.54 | 1.57 | 1.169 | 0.613", "3.29 | 2.04 | 2.073 | 1.409", "4.08 | 2.53 | 3.337 | 2.607"]}, "host_crystal": {"primitive_cell_Å": ["0.0000 1.7799 -1.7799", "-1.7799 -1.7799 0.0000", "0.0000 1.7799 1.7799"], "supercell_matrix": [[-3, 0, 3], [-3, 0, -3], [-3, -6, -3]], "nearest_image_Å": 10.7, "means_over_directions_in_r²SCAN": {"optical_permittivity": 5.78, "static_permittivity": 5.78}, "masses_of_one_band_and_valley_in_HSE06": {"electron": {"density_of_states": 0.48, "harmonic_mean": 0.37}, "hole": {"density_of_states": 0.61, "harmonic_mean": 0.33}}}, "notes_on_the_results": {"notes_with_values_in_HSE06_unless_they_name_another_method": ["This Al_C–C_i(+1) lies 0.19 eV above the lowest that was found at that charge, and so is metastable. The level between the two charges' lowest states is at 1.04 eV from the valence band's edge.", "Al_C–C_i(+1) is never the lowest charge if another defect of the same atoms counts at +2 (a negative U), by at least 0.15 eV: +2 and 0 are equal at 1.19 eV from the valence band's edge.", "In HSE06, DD-r²SCAN and HISS the bound on the hole's barrier holds only on this straight line. Two parabolas with the mean relaxation energy would cross at under half that height, so a bent path may be far lower."]}, "run_times": ["HSE06 relaxation and search for lower electronic states in our DFT code, 4 runs (217 atoms): 21 to 34 s each on one H100.", "HSE06 in our DFT code: both charges' relaxations, the points of both curves, and the searches for lower electronic states (217 atoms): 146 s on one H100.", "HSE06 relaxation of the perfect supercell, and band edges in the primitive cell, in our DFT code (216 atoms): 9 s on one H200.", "HSE06 electron–phonon couplings with the band edges in our DFT code (217 atoms): 113 s on one H100.", "DD-r²SCAN in our DFT code: both charges' relaxations, the points of both curves, and the searches for lower electronic states (217 atoms): 214 s on one H100.", "DD-r²SCAN relaxation of the perfect supercell, and band edges in the primitive cell, in our DFT code (216 atoms): 15 s on one H200.", "HISS in our DFT code: both charges' relaxations, the points of both curves, and the searches for lower electronic states (217 atoms): 188 s on one H100.", "HISS relaxation of the perfect supercell, and band edges in the primitive cell, in our DFT code (216 atoms): 27 s on one H200.", "r²SCAN in our DFT code: both charges' relaxations, the points of both curves, and the searches for lower electronic states (217 atoms): 848 s on 32 vCPUs (Intel Xeon 6975P-C).", "r²SCAN relaxation of the perfect supercell, and band edges in the primitive cell, in our DFT code (216 atoms): 27 s on 32 vCPUs (Intel Xeon)."]}